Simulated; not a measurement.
{"formula": "Zr2InC", "space_group": "P6_3/mmc", "property": "the elastic constants, and the bulk, shear and Young's moduli", "method": {"name": "small strains, starting from the crystal as relaxed in r²SCAN+rVV10", "program": "our DFT code", "run_in": "r²SCAN+rVV10", "as_run": ["Our DFT code strained the relaxed crystal, in r²SCAN+rVV10."], "in_general": "The cell is strained slightly along each independent direction, its atoms are relaxed, and the elastic constants are read from the stresses, in the ground state's own method and magnetic order. The moduli are Hill's means for a dense polycrystal at 0 K. They say how a perfect crystal gives at first, and nothing of when it yields or breaks. Our DFT code, VASP or ABINIT gives the forces and stresses, and our own scripts fit the constants to them. Outside our DFT code they also relax the atoms, and they correct VASP's stress for its cutoff."}, "notes": ["Our DFT code strained the relaxed crystal, in r²SCAN+rVV10."], "values": {"bulk_modulus_in_GPa": 130, "shear_modulus_in_GPa": 91, "Young's_modulus_in_GPa": 221}, "structure": {"cell": {"a": 3.354, "c": 14.975}, "sites": [["Zr", "4f", "1/3", "2/3", 0.5828], ["In", "2c", "1/3", "2/3", 0.25], ["C", "2a", 0, 0, 0]], "relaxed_in": "r²SCAN+rVV10", "starting_structure": "a calculated one from the Materials Project"}, "notes_on_the_results": {"notes": ["Elastic constants in GPa (atoms relaxed under strains of about 2%, x along a and y in the plane of a and b): C₁₁ = 270, C₁₂ = 67.8, C₁₃ = 65.2, C₃₃ = 239, C₄₄ = 81.4.", "A polycrystal, by Hill's mean: bulk modulus 130 GPa, shear modulus 91.0 GPa, Young's modulus 221 GPa, Poisson's ratio 0.22."]}, "run_times": {"this_calculation": ["Our DFT code, r²SCAN+rVV10 relaxation in a fixed cell for the elastic constants, 4 runs (8 atoms, 2,000 k-points): from 23 s (3 steps) to 64 s (4 steps) on 16 vCPUs (AMD EPYC), summing to 2.9 min."]}}